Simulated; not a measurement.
{"step": "Mo(CH2CCH2)Cp(CO)2* → MoCp(CO)2* + CH2CCH2*", "abbreviations": {"Cp": "cyclopentadienyl, C5H5"}, "face": "Mo(321)", "about": "Part of a network of reactions for the thermal atomic layer deposition of Mo on itself. The slab was cut from the crystal at rev-vdW-DF2's lattice (a = 3.149 Å), and is 8.2 Å thick, with its lowest 45% of atoms held. It has narrow (110) terraces, between close-packed steps. In rev-vdW-DF2's tests of this slab with Cl, CO and an adatom, a finer k-mesh than the energies' moved an energy of adsorption by up to 0.02 eV (0.9%), a wider cell (where the site was the same) by 0.010 eV (0.5%), and more held layers by 0.007 eV (0.4%), where the percentages are of those energies' mean size.", "method": "Plane-wave PAW DFT in our DFT code. rev-vdW-DF2 made the structures and vibrations, from starts that learned potentials proposed, and r²SCAN+rVV10, optB88-vdW and RPBE are single points on those structures. optB88-vdW is close kin to rev-vdW-DF2, so their agreement shows little, and RPBE has no dispersion, so it binds large fragments too weakly. A star marks what is adsorbed. Each fragment is alone in its cell on a clean face, where a film that grows is crowded and rough. Energies are electronic, with no zero-point energy unless they say so. The slab is Mo99, with its lowest 45 atoms held, in a cell of 1.67 nm² by 25 Å, with a dipole correction. Its k-mesh is 2×2 shifted for structures and 2×2 shifted for energies, which are extrapolated from a Gaussian smearing of 0.2 eV. Each energy had a search for lower electronic states. rev-vdW-DF2's also tested for a magnet, and the other methods have spin only where it found one. Wavenumbers are with the slab held still, so by the reduced mass the stretch of a bond to one of its atoms is too low, by up to about half where that atom is much the lighter. Reactants and products are each at their lowest found, and apart, from runs that aren't among those timed here. Atoms count as bonded within 1.22 times the sum of their covalent radii plus 0.1 Å, and hollows of different stacking aren't told apart.", "search": "The learned potential PET-MAD began 32 scans, and refined the lowest, which it also tried at 24 other places. Another learned potential climbed from 32 copies of the lowest tops. DFT tried 3 of the lowest paths, and a lower one may exist. Moves between sites and conformers are taken to be faster than the step. One calculator jumped between all these structures, which is the likely cause of any warning on its trajectory's energy.", "known_errors": ["Against 15 barriers of small molecules on Ru, Rh, Ir and NiAl, derived from measurements (three are those of functionals that match molecular beams, one of them RPBE), the mean absolute error was 0.41 eV (46% of the mean size) in rev-vdW-DF2, 0.50 (55%) in r²SCAN+rVV10, 0.35 (39%) in optB88-vdW and 0.16 (18%) in RPBE. On average rev-vdW-DF2 put the 7 from the gas 0.56 eV (77%) too low, the 5 splittings on the surface 0.29 eV (31%) too low and the 3 recombinations 0.28 eV (22%) too high. In rev-vdW-DF2, 29 differences between them of over 0.2 eV (0.87 on average) were 58% off, and 86% had the right sign. So rev-vdW-DF2 missed our pass mark (0.2 eV and 25%, with differences under 50% off and 85% right in sign). RPBE met it. Trends between faces are barely tested. No measured case had a halogen, a precursor or a large ligand, or was on Mo or a silicide.", "In all 26 whole reactions that were checked against tabulated enthalpies (of metal halides, carbonyls and RuO₄), all four methods put the way from the gaseous precursor to the film too far uphill, by a mean 1.6 to 1.9 eV a molecule (47% to 57% of the mean size). Their spread doesn't show this error, and how it's shared among the steps is unknown.", "A random 162 steps were searched again on PET-MAD alone, about three times as hard and from another seed. In rev-vdW-DF2 its top was over 0.1 eV lower (about 14% of a typical barrier) in 24, and that much higher in 11. Only 10 of the lower ones were converged saddles that lead to the products, and those were at most 0.5 eV lower.", "As a test of the program alone, VASP made r²SCAN+rVV10 single points on the same structures for 1099 steps of smaller fragments without spin. Its barriers differed from our DFT code's by a mean 0.004 eV (0.6% of their mean size), and by at most 0.03."], "outcome": "The top is a saddle that was converged on DFT's forces, with a negative curvature along its mode. DFT relaxations from its two sides gave the structures before and after it. Those could stop at 0.05 eV/Å, so either may be a shelf and no true minimum.", "reaction_energy_eV": {"rev-vdW-DF2": -0.73, "r²SCAN+rVV10": -0.78, "optB88-vdW": -0.64, "RPBE": -0.82, "range": "0.18 eV, 24% of their mean size (0.14 eV without RPBE)", "signs": "agree"}, "in_rev-vdW-DF2": {"apart": {"Mo(CH2CCH2)Cp(CO)2*": "Mo to 3 Mo; C to 2 Mo (×2); H to 1 Mo (×2); C to 3 Mo; C to 4 Mo (×2); O to 2 Mo; O to 3 Mo", "MoCp(CO)2*": "Mo to 6 Mo; C to 1 Mo; C to 3 Mo; O to 2 Mo (×2); C to 4 Mo", "CH2CCH2*": "C to 3 Mo (×2); H to 1 Mo (×2); C to 2 Mo"}, "along_the_path": {"before": {"eV_against_the_top_on_the_structures_mesh": -1.09, "parting_Mo1–C5_Å": 2.17, "bonded": "Mo to 3 Mo; C to 2 Mo (×2); H to 1 Mo (×3); C to 3 Mo; C to 4 Mo (×2); O to 2 Mo; O to 3 Mo"}, "top": {"eV_against_the_top_on_the_structures_mesh": 0.0, "parting_Mo1–C5_Å": 3.68, "bonded": "Mo to 4 Mo; C to 2 Mo (×2); H to 1 Mo (×2); C to 4 Mo (×2); C to 3 Mo; O to 2 Mo; O to 3 Mo"}, "after": {"eV_against_the_top_on_the_structures_mesh": -0.12, "parting_Mo1–C5_Å": 3.94, "bonded": "Mo to 4 Mo; C to 2 Mo (×2); H to 1 Mo (×2); C to 4 Mo (×2); C to 3 Mo; O to 2 Mo; O to 3 Mo"}}, "at_the_top": {"bonds_to_the_slab_Å": {"Mo1–Mo(s)": [2.8, 2.91, 3.06, 3.3], "C2–Mo(s)": [2.15, 2.39], "H3–Mo(s)": [2.0], "C5–Mo(s)": [2.21, 2.28, 2.69, 2.69], "C6–Mo(s)": [2.18, 2.45], "H8–Mo(s)": [2.09], "C19–Mo(s)": [2.12, 2.32, 2.33], "O20–Mo(s)": [2.14, 2.23], "C21–Mo(s)": [2.26, 2.31, 2.33, 2.38], "O22–Mo(s)": [2.14, 2.31, 2.35]}, "own_bonds_Å": {"C2–H3": 1.16, "C2–C5": 1.5, "C5–C6": 1.51, "C6–H8": 1.16, "Mo1–C9": 2.4, "Mo1–C11": 2.38, "C9–C11": 1.43, "Mo1–C13": 2.31, "C11–C13": 1.43, "Mo1–C15": 2.3, "C13–C15": 1.43, "Mo1–C17": 2.35, "C9–C17": 1.42, "C15–C17": 1.43, "Mo1–C19": 2.06, "C19–O20": 1.38, "Mo1–C21": 2.0, "C21–O22": 1.4}, "bader_charge_e": -3.56, "bader_charges_e": {"Mo1": 1.06, "C2": -0.42, "C5": -0.58, "C6": -0.42, "C9": -0.13, "C11": -0.13, "C13": -0.12, "C15": -0.12, "C17": -0.12, "C19": -0.27, "O20": -1.09, "C21": -0.41, "O22": -1.1}, "work_function_eV": {"clean": 4.46, "with_it": 3.97}, "d_band_centre_of_the_bonded_atoms_when_clean_eV": -0.19, "largest_move_of_a_slab_atom_Å": 0.31, "wavenumbers_cm-1": "142i 40 66 78 101 138 144 156 226 249 259 273 284 305 315 322 346 360 370 372 438 444 467 500 504 544 554 573 581 589 769 791 798 808 809 817 827 883 894 914 947 964 993 996 999 1020 1047 1048 1063 1106 1244 1337 1345 1351 1407 1412 1466 2288 2317 2818 2942 3124 3134 3142 3146 3155"}}, "notes": ["Whatever has over nine atoms other than H is in a wider cell than the rest. Each energy is taken against its own cell's clean slab."], "run_times": ["a search for a fragment's poses with the learned potential PET-MAD (121 atoms): 1,726 s on 16 vCPUs (Intel Xeon).", "a search for a step's saddles with the learned potential PET-MAD (121 atoms): 2,520 s on 16 vCPUs (Intel Xeon).", "rev-vdW-DF2 search for a saddle and its ends in our DFT code, with the learned potential PET-MAD choosing the steps (121 atoms): 18,222 s on 16 vCPUs (Intel Xeon).", "rev-vdW-DF2 relaxation of a slab in our DFT code (99 atoms): 82 s on 16 vCPUs (AMD EPYC).", "rev-vdW-DF2 single point on a slab in our DFT code, with a search for lower electronic states, 3 runs (99 to 121 atoms): 57 to 800 s each on 16 vCPUs (AMD EPYC).", "r²SCAN+rVV10 single point on a slab in our DFT code, with a search for lower electronic states, 2 runs (99 to 121 atoms): 197 to 266 s each on 16 vCPUs (AMD EPYC).", "optB88-vdW single point on a slab in our DFT code, with a search for lower electronic states, 2 runs (99 to 121 atoms): 86 to 90 s each on 16 vCPUs (AMD EPYC).", "RPBE single point on a slab in our DFT code, with a search for lower electronic states, 2 runs (99 to 121 atoms): 51 to 87 s each on 16 vCPUs (AMD EPYC, Intel Xeon).", "searches for saddles and their ends with a learned potential, and not DFT (121 atoms): 55 s on one shared H100.", "rev-vdW-DF2 force constants of an adsorbate by finite differences in our DFT code, 4 runs (121 atoms): 1,089 to 3,677 s each on 16 vCPUs (AMD EPYC, Intel Xeon)."]}